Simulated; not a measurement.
{"formula": "YMg4Rh2", "space_group": "P4_2/mnm", "property": "optical response and colour of a metal", "method": {"name": "r²SCAN", "program": "dft", "known_error": "In our tests on 21 metals, its reflectance near 633 nm missed the measured one by 4 percentage points in the median, but by 19 to 28 in copper, TiN and AuAl₂, and in an earlier test by 38 in VN."}, "notes": ["The spectrum is that of independent particles, without local fields or spin–orbit coupling. The free electrons' damping isn't calculated, but taken as 0.1 eV. The transitions between bands are smeared by 0.1 eV, and their lifetimes, which would smooth peaks and dips, are left out.", "A reflectance is a flat surface's at normal incidence, and the colour is that of its mirror reflection in daylight. They and ε are means over polarisations. The film is free-standing and has that mean ε, and the sunlight is AM1.5G. The sphere is far smaller than the wavelength, and a value for a range is a mean over photon energy.", "The lowest plasmon is taken as the first energy at which ε₁ rises through zero with an ε₂ under 2, or under 5 if that zero is sharp. The strongest peak of energy loss can lie far higher. Over 8 eV ε₁ often grazes zero, so the plasmon can be many eV wide, and another zero could have counted. Its energy hasn't been tested against measurement."], "structure": {"cell": {"a": 7.885, "c": 4.414}, "sites": [["Y", "2a", 0, 0, 0], ["Mg", "8i", 0.1654, 0.5863, 0], ["Rh", "4f", 0.2609, 0.2609, 0]], "relaxed_in": "r²SCAN", "starting_structure": "a calculated one from the Alexandria database"}, "values": {"unscreened_plasma_energy_of_free_electrons_eV": 4.39, "least_unscreened_plasma_energy_over_polarisations_eV": 4.15, "polarisation_of_plasmon_and_onset": "along c", "lowest_plasmon_eV": 10.92, "interband_onset_eV": null, "reflectance_percent": {"450 nm": 59, "550 nm": 61, "633 nm": 65, "650 nm": 65}, "permittivity_at_633_nm": {"ε1": -9.8, "ε2": 18}, "interband_ε2": {"0.5 eV": 50, "0.75 eV": 45, "1 eV": 36, "1.25 eV": 31, "1.5 eV": 24, "2 eV": 17, "3 eV": 10, "5 eV": 3.3}, "plasmonic_quality_−ε1/ε2_at_633_nm": 0.56, "colour_CIELAB": {"L*": 83, "a*": 1, "b*": 2, "C*": 3}, "sunlight_absorbed_by_an_opaque_piece_percent": 34, "daylight_through_a_10_nm_film_percent": 27, "width_of_hyperbolic_range_eV": 0.0, "absorption_of_a_small_sphere_in_water_um2_per_um3": {"400 to 700 nm": 19, "700 to 1350 nm": 4.8}, "mean_interband_ε2_from_800_to_2500_nm": 36}, "ground_state": {"method": "r²SCAN", "program": "dft", "energy_above_hull_meV_per_atom": 88, "magnetic_order": "none"}, "notes_on_the_results": {"notes": ["The free electrons' plasma energy is 4.39 eV (4.2 across c and 4.8 along c). The plasmon is given for light polarised along c, where the crystal conducts best. That polarisation's ε₁ first rises through zero at 6.22 eV, but with an ε₂ of 2.3 that is too damped to count as a plasmon. With such a loss a zero counts only if its width is under a fifth of its energy, and this one's width is 2.08 eV. The lowest zero that is sharp, or has little loss, is the plasmon at 10.92 eV.", "For light polarised along c, the ε₂ of the transitions between bands is already over 1 at 0.3 eV, the lowest energy that is looked at, so no onset is given. A clear window, in which it stays under 1 just above the plasmon, is looked for only where the plasmon lies under 5 eV.", "At 633 nm, depending on the polarisation, it reflects 61% across c and 71% along c, a contrast of 10 points.", "The absorption of a small sphere of it in water has no strong, clear peak between 0.5 and 5 eV, but rises to 142 μm² per μm³ by 5 eV. The sphere's plasmon needs ε₁ near −3.5 and a small ε₂.", "From 6.22 eV to 6.38 eV, ε₁ is negative for one polarisation and positive for another. But to count as hyperbolic it has to be larger in size than ε₂ in both, and no such range is 0.05 eV wide. Within that stretch it comes nearest at 6.28 eV, where ε is −1.2 + 3.0i across c and 0.11 + 2.6i along c."]}, "run_times": {"this_property": ["r²SCAN single point with independent-particle optics (14 atoms, 216 k-points, 197 bands, k·p interpolation between the k-points): 1.9 min on 4 vCPUs (Intel Xeon)."]}}